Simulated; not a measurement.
{"formula": "Hg2Ta2O7", "space_group": "Fd-3m", "property": "Bader charges", "method": {"name": "r²SCAN, with Bader's analysis of the density", "program": "our DFT code", "known_error": "In our tests on over 100 crystals, our DFT code's and VASP's mean charges of an element differed by 0.01 e in the median, and by about 0.3 e at most, in perchlorates, where our DFT code's match a calculation with all the electrons."}, "notes": ["Sites are numbered by element in the order of the structure's list, and are given only where an element's atoms differ by 0.05 e or more.", "A Bader charge is not an oxidation state: in a salt it's usually smaller, and in an alloy it also counts how the atoms share the space.", "Our own script averages the atoms' charges, and gives any maximum of the density on a bond between two like atoms of a non-metal or metalloid to those atoms.", "The values leave out spin–orbit coupling."], "values": {"mean_charges_e": {"Hg": 1.15, "Ta": 3.08, "O": -1.21}, "charges_of_unlike_sites_e": {"O1": -0.93, "O2": -1.25}, "mean_basin_volumes_Å3": {"Hg": 18.5, "Ta": 8.8, "O": 12.8}}, "structure": {"origin_choice": 2, "cell": {"a": 10.482}, "sites": [["Hg", "16c", 0, 0, 0], ["Ta", "16d", 0.5, 0.5, 0.5], ["O", "8a", 0.125, 0.125, 0.125], ["O", "48f", 0.4353, 0.125, 0.125]], "relaxed_in": "r²SCAN", "starting_structure": "a calculated one from the Open Quantum Materials Database"}, "ground_state": {"method": "r²SCAN", "program": "our DFT code", "energy_above_hull_meV_per_atom": 0, "magnetic_order": "none"}, "notes_on_the_results": {"notes": ["The remaining notes are on the crystal's structure and ground state.", "At its size, the gap in r²SCAN is typically 20 to 40% too narrow, by our tests, and can be under half the real one."]}, "run_times": {"this_property": ["Our DFT code, r²SCAN single point with Bader charges (22 atoms, 5×5×5 k-mesh): 25 s on 4 vCPUs (Intel Xeon)."]}}